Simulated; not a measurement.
{"formula": "Bi2CdGeO6", "space_group": "Pbcn", "property": "elastic stiffness", "method": {"name": "r²SCAN, from the stresses under small strains with the atoms relaxed, at 0 K", "program": "dft", "known_error": "In our tests of r²SCAN on semiconductors and insulators without moments, the bulk modulus was typically 6% from the measured one (167 crystals), and the shear modulus 4%, mostly too high (57)."}, "notes": ["The values leave out spin–orbit coupling.", "The remaining notes are on the crystal's structure and ground state.", "The gap of an oxide of Zn, Cd, In or tetravalent Sn in r²SCAN is often half the real one.", "With spin–orbit coupling a gap in r²SCAN is usually too narrow, so it needn't be nearer the real one than the gap without."], "caution": "Some of these results are doubtful; see the notes after them.", "values": {"bulk_modulus_GPa": null, "shear_modulus_GPa": null, "young_modulus_GPa": null, "poisson_ratio": null, "elastically_stable": null, "elastic_constants_GPa": null, "density_g_per_cm3": 7.74}, "structure": {"cell": {"a": 10.507, "b": 10.136, "c": 5.629}, "sites": [["Bi", "8d", 0.2416, 0.1094, 0.2113], ["Cd", "4c", 0, 0.3887, 0.25], ["Ge", "4c", 0, 0.8481, 0.25], ["O", "8d", 0.0732, 0.2492, 0.5314], ["O", "8d", 0.1227, 0.0529, 0.8699], ["O", "8d", 0.1474, 0.4713, 0.0094]], "relaxed_in": "r²SCAN", "starting_structure": "a calculated one from the Materials Project"}, "ground_state": {"method": "r²SCAN", "program": "dft", "energy_above_hull_meV_per_atom": 0, "magnetic_order": "none"}, "notes_on_the_results": {"notes": ["A strain of about 1% moves atoms by up to 0.22 Å, too far for the stresses to be taken as linear in it, so there are no reliable elastic constants. The crystal is very soft along that motion, or unstable. Atoms of the site O1, counting that element's sites in the structure's order, move furthest, one of them roughly along [012], under the strain ε₃ = +1%, ε₆ = −1.5% (x along a and y in the plane of a and b).", "A linear fit to the stresses all the same gives, in GPa, C₁₁ = 171, C₁₂ = 71.2, C₁₃ = 63.8, C₂₂ = 83.1, C₂₃ = 42.3, C₃₃ = 150, C₄₄ = 15.6, C₅₅ = 30.9, C₆₆ = 2.5 (atoms relaxed under strains of about 1%, x along a and y in the plane of a and b). Hill's mean of those gives a bulk modulus of 78.0 GPa and a shear modulus of 16.9 GPa. These numbers may be far off, and don't count as results.", "The remaining notes are on the crystal's structure and ground state.", "The ground state's band edges weren't searched for again with spin–orbit coupling, so its gap with that may be too wide."]}, "run_times": {"this_property": ["r²SCAN relaxation in a fixed cell for the elastic constants, 6 runs (40 atoms, 45 k-points): from 63 s (7 steps) to 2.7 min (8 steps) on 16 vCPUs (Intel Xeon), summing to 10 min."]}}